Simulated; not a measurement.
{"formula": "Sc6Co5Pd", "space_group": "Cmmm", "property": "electric field gradients and quadrupole couplings", "method": {"name": "r²SCAN", "program": "dft", "known_error": "In our tests on 74 crystals, none a known magnet or with a U, 83 quadrupole couplings lay typically 10% from the measured ones, but small ones can be far off, and in four salts with nearly degenerate d orbitals Fe's Mössbauer splittings were mostly 1.6 to 3 times too large."}, "notes": ["The gradients are those of the magnetic state, whose order, uneven filling of the orbitals or slight distortion can give a site a gradient or an asymmetry that the structure's symmetry forbids. An NQR line leaves out the hyperfine field of that order, which would split it.", "The remaining notes are on the crystal's structure and ground state.", "r²SCAN puts the magnetic metals Cr, Fe and Co too low in energy beside many of their compounds, so one that has been made can seem unstable, most of all where that element is among its competing phases.", "r²SCAN can give a metal moments that are too large, or that the real one lacks, and can choose the wrong order."], "caution": "Some of these results are doubtful; see the notes after them.", "structure": {"cell": {"a": 4.489, "b": 13.458, "c": 6.349}, "sites": [["Sc", "4k", 0, 0, 0.2413], ["Sc", "8n", 0, 0.3295, 0.2464], ["Co", "2b", 0.5, 0, 0], ["Co", "4i", 0, 0.1655, 0], ["Co", "4j", 0, 0.1665, 0.5], ["Pd", "2c", 0.5, 0, 0.5]], "relaxed_in": "r²SCAN", "starting_structure": "a calculated one from the Alexandria database"}, "values": {"sites": null}, "ground_state": {"method": "r²SCAN", "program": "dft", "energy_above_hull_meV_per_atom": 8, "magnetic_order": "ferromagnetic"}, "notes_on_the_results": {"notes": ["The gradients are for atoms at rest. Vzz is the tensor's principal value of largest size, in 10²¹ V/m², and η its asymmetry. C_Q is the size of eQVzz/h, for ⁴⁵Sc, which has spin 7/2 and Q = −220 mb (Stone, IAEA, INDC(NDS)-0833, 2021). A site's number counts its element's sites in the structure's order. None is given as a value, since a gradient at Sc didn't settle.", "The gradient at Sc1 didn't settle, since its Vzz of about −0.11 changes by 0.04 on a coarser mesh of k-points.", "At Sc2, Vzz = +0.164 towards a neighbouring Co and η = 0.01, so ⁴⁵Sc has C_Q = 0.873 MHz and its highest NQR line at 0.187 MHz. A coarser mesh of k-points changes it by 22%.", "Vzz at other sites: Co1 +2.49, Co2 +0.43, Co3 −1.08, Pd −1.11 (with η = 0.80, so of unsure sign).", "At another element's site that isn't called unsure, a coarser mesh of k-points may change the gradient by up to a quarter, or by 0.04 × 10²¹ V/m² where it is small."]}, "run_times": {"this_property": ["r²SCAN single point with electric field gradients, 2 runs (12 atoms, spin-polarised): 59 s (480 k-points) and 1.7 min (960 k-points) on 16 vCPUs (AMD EPYC)."]}}